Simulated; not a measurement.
{"formula": "CsCuH2", "space_group": "R-3m", "property": "spin–orbit splittings at the band edges", "method": {"name": "r²SCAN with spin–orbit coupling", "program": "dft", "known_error": "In our tests on 11 semiconductors with no atom heavier than tellurium, r²SCAN's split-off energies were typically 5% under the measured ones (in Carrier and Wei, arXiv:cond-mat/0403409), while its gaps are usually too narrow, and its spin splittings have had only one test against measurement (Sakano et al., arXiv:1205.3005)."}, "notes": ["The bands, and so the gap, were made self-consistent with spin–orbit coupling, with no atom moved.", "The crystal has an inversion, which with time reversal keeps every level twofold, so no band's spins are split.", "Coordinates of k are in the reciprocal axes of the conventional cell."], "caution": "The crystal's structure or ground state is in some doubt; see the notes after the results.", "values": {"r²SCAN_gap_without_the_coupling_eV": 0.44, "r²SCAN_gap_with_the_coupling_eV": 0.44, "valence_top_at": "zone-boundary point k = (0, 0.5, 1)", "conduction_bottom_at": "Γ", "valence_spin_splitting_meV": 0, "valence_spin_splitting_coefficient_α_eV_Å": 0, "conduction_spin_splitting_meV": 0, "conduction_spin_splitting_coefficient_α_eV_Å": 0}, "structure": {"cell": {"a": 9.325, "c": 17.512}, "sites": [["Cs", "18h", 0.1398, 0.8602, 0.1034], ["Cu", "18h", 0.0948, 0.9052, 0.3049], ["H", "18h", 0.1072, 0.8928, 0.7194], ["H", "18h", 0.1397, 0.8603, 0.3971]], "relaxed_in": "r²SCAN", "starting_structure": "a calculated one from the Alexandria database"}, "ground_state": {"method": "r²SCAN", "program": "dft", "energy_above_hull_meV_per_atom": 81, "magnetic_order": "none"}, "notes_on_the_results": {"notes": ["Without the coupling, neither edge is a threefold level that lies clear of the other bands, so no split-off energy is given.", "The remaining notes are on the crystal's structure and ground state.", "The crystal lies 81 meV per atom above another structure of this formula, one from our own calculations in space group C2/c.", "In r²SCAN, a gap as narrow as this crystal's is often half the real one, or less."]}, "run_times": {"this_property": ["r²SCAN+SOC single point with band energies (24 atoms, 50 k-points, with a search for the band edges over many further k-points): 29 s on 16 vCPUs (Intel Xeon)."]}}